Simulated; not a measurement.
{"formula": "Al2SbAs", "space_group": "I-42d", "property": "point defect", "of": {"defect": "Si on Al's site"}, "method": {"name": "r²SCAN+rVV10 supercell at one k-point, searched from several starting structures in PBEsol, corrected for its size, and set against HSE06's band edges", "program": "VASP 6.6.1, with our DFT code for the band edges and the permittivity, and pydefect 0.10.1 for the correction", "known_error": "Twenty donors' levels were 0.15 eV from measured ones on average, but the seven deeper than 0.1 eV were 0.4 off and the worst 1.4; formation energies were 0.5 eV off for Schottky and Frenkel pairs, nearly all in halides, and a like calculation of neutral oxygen vacancies was 0.8 eV off."}, "notes": ["Charges from +1 to −3 were calculated, in a supercell of 48 atoms whose images lie 11.1 Å apart. There, at one mean-value k-point, away from Γ, VASP relaxed 15 defect structures with PBEsol, and then, with r²SCAN+rVV10, the best at each charge that the defect held. A relaxation stops, often at its first step in the second functional, once it is predicted to gain under 4 meV more in the first or 8 meV in the second, and that gain is counted. One that runs out of steps may have up to 50 meV left. The size correction (after Kumagai and Oba) uses a static permittivity of 11.0 to 11.1 by axis.", "The remaining notes are on the crystal's structure and ground state.", "The gap in r²SCAN+rVV10 is typically 20 to 30% too narrow, by our tests.", "With spin–orbit coupling a gap in r²SCAN+rVV10 is usually too narrow, so it needn't be nearer the real one than the gap without."], "caution": "Some of these results are doubtful; see the notes after them.", "values": {"host_band_gap_eV": 1.83, "stable_charges": null, "transition_levels": [{"charges": "+1/0", "above_valence_band_eV": null, "below_conduction_band_eV": null}, {"charges": "0/-1", "above_valence_band_eV": null, "below_conduction_band_eV": null}], "formation_energy_with_fermi_level_at_valence_band_top_eV": {"+1": -0.03, "0": null, "-1": 3.37, "-2": 5.85}, "formation_energy_with_fermi_level_in_mid_gap_eV": null, "growth_for_these_energies": {"favours_the_defect": "most", "chemical_potentials_from_elements_at_0_K_eV": {"Si": 0.0, "Al": -0.47}, "in_equilibrium_with": ["the phases into which the crystal would decompose, in its place", "elemental Sb", "elemental Si", "solid AlAs from the Materials Project"]}, "unpaired_electrons": {"+1": 0, "0": 1, "-1": 0}}, "structure": {"cell": {"a": 5.914, "c": 11.784}, "sites": [["Al", "8d", 0.2763, 0.25, 0.125], ["Sb", "4a", 0, 0, 0], ["As", "4b", 0, 0, 0.5]], "relaxed_in": "r²SCAN+rVV10", "starting_structure": "a calculated one from the Alexandria database"}, "ground_state": {"method": "r²SCAN+rVV10", "program": "our DFT code", "energy_above_hull_meV_per_atom": 18, "magnetic_order": "none"}, "notes_on_the_results": {"notes": ["Aligned by the mean electrostatic potential, HSE06's valence-band top lies 0.22 eV below r²SCAN+rVV10's, and its conduction-band bottom 0.11 eV above r²SCAN+rVV10's, whose gap is 1.50 eV with the supercell's settings. These values leave out spin–orbit coupling, which narrows the ground state's gap by 0.14 eV. Unless it is said below, a deep level stays put while those edges move, so its depth changes by that edge's shift.", "The charges' crossing (+1/−1) lies 1.70 eV above the valence-band top.", "At a charge of +1, it has 2 As at 2.41 Å and 2 Sb at 2.59 Å, where Al had 2 As at 2.47 Å and 2 Sb at 2.65 Å. At a charge of −1, it has 2 As at 2.45 Å, 1 Sb at 2.63 Å and 1 Al at 2.78 Å, where Al had 2 As at 2.47 Å and 2 Sb at 2.65 Å (of which 1 Sb is now 3.84 Å away), and lies 1.4 Å off the site. At a charge of 0 the defect has the localised electron. 27% of its orbital is on one Si, with 27% in all on two As and 13% on one Sb nearby. The Si's 2 bonds to As, of 2.41 Å, lengthen by 0.07 Å, and its 2 bonds to Sb, of 2.59 Å, lengthen by 0.05 Å.", "These energies put the crystal 18 meV per atom above its competing phases of other formulas, which is within the functional's error, so it is taken as level with them, which narrows the chemical potentials' range or fixes them.", "The following capture's numbers are only for information, and aren't settled, since the energy of one of its two charges isn't. At a charge of 0 the defect can capture a hole from the valence-band top, which frees 1.58 eV. The atoms then move, by 2.5 amu^½ Å in mass-weighted distance, and give 0.21 eV to phonons, so the emission peaks at 1.37 eV. Of that relaxation, 0.03 eV is the correction for the cell's size, mostly for the ions' polarisation beyond it. The motion and its forces are only those within the cell. By the forces that set off that motion, the phonons' mean energy is 28 meV, and so the Huang–Rhys factor is 7.6. That makes the band 0.18 eV wide at half its height in the cold, and 0.26 eV at 300 K. The two states' parabolas cross 2.2 eV up, which is the classical barrier to capture without light. Any error in HSE06's gap passes into these energies.", "At a charge of 0 the electron is loosely trapped. In our tests such ones came out up to 1.1 eV deeper than in HSE06, so that charge's energy and levels aren't settled. That charge may be the lowest in mid-gap, so the energy there isn't settled.", "These numbers aren't settled, and are only for information. The charges that came out stable are +1, 0 and −1. With the Fermi level at the valence-band top, the formation energy came out at 1.55 eV at a charge of 0. A localised carrier's energy is from an orbital of the distorted cell without it, and moves with its band edge from r²SCAN to HSE06. Counted from the valence-band top, the runs put the level (+1/0) at 1.58 eV and the level (0/−1) at 1.82 eV. In mid-gap the formation energy came out at 0.88 eV.", "With the Fermi level at the valence-band top, the formation energy is 8.60 eV at a charge of −3. By these runs that charge is never stable, and in a larger cell the defect may not keep it.", "With the Fermi level less than 0.03 eV above the valence-band top its energy is below zero, so it would form until it had pushed the Fermi level back.", "At a charge of −2, where it isn't stable, the last carriers may be the band's own, which only so small a cell holds near the defect. Only the nearest neighbours are listed, so longer bonds may be left out."]}, "run_times": {"this_property": ["Our DFT code, r²SCAN single point, 2 runs (8 atoms): 6 s (75 k-points) and 6 s (200 k-points) on 4 vCPUs.", "Our DFT code, r²SCAN single point with band energies, 3 runs (8 atoms): from 7 s (75 k-points, bands at 49 k-points) to 8 s (5×5×5 k-mesh, bands at 4 k-points) on 4 vCPUs, summing to 22 s.", "Our DFT code, HSE06 single point with band energies (8 atoms, 75 k-points, bands at 2 k-points): 37 s on 16 vCPUs (AMD EPYC).", "Our DFT code, r²SCAN DFPT Γ-point phonons, permittivity and Born charges with their ground state (8 atoms, 75 k-points, 7×7×7 k-mesh for the density and further k-points of its own for the field's response): 34 s on 16 vCPUs (AMD EPYC).", "pydefect, finite-size charge corrections, 20 runs: 2 to 4 s each on 4 vCPUs (AMD EPYC), summing to 54 s.", "Its runs, timed or not, include those on the perfect crystal, and any on an element, but not those behind its hull of competing phases."]}}